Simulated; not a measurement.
{"formula": "Zn2Fe7O12", "space_group": "I4_1/amd", "property": "magnetic ground state among collinear orders", "method": {"name": "r²SCAN+U (U = 2.5 eV on Fe)", "program": "dft", "known_error": "On oxides and halides with a U in our tests, it told rightly whether a magnet has a net moment or is an antiferromagnet in 158 of 184, missed measured ordered moments by 0.3 μB on average, and gave an order to 10 of 11 that really have none. Its competing phases and elements may have used any of our builds. Put on one zero, their energies agreed within 0.13 meV per atom in nine of ten, but about one magnetic run in fifty ended in another state."}, "notes": ["The moments are spins alone, and a site's is that within a sphere whose radius is about 0.4 of its atom's shortest bond.", "A label such as Fe1 counts that element's sites, in the structure's order.", "In our tests on oxides, the gap in r²SCAN with a U missed measured ones by 0.5 eV on average, and was about as often too wide as too narrow."], "caution": "Some of these results are doubtful; see the notes after them.", "structure": {"origin_choice": 2, "cell": {"a": 5.968, "c": 25.561}, "sites": [["Zn", "8e", 0, 0.25, 0.2082], ["Fe", "4a", 0, 0.75, 0.125], ["Fe", "8c", 0, 0, 0], ["Fe", "16h", 0, 0.0003, 0.333], ["O", "16h", 0, 0.0184, 0.4129], ["O", "16h", 0, 0.0183, 0.7467], ["O", "16h", 0, 0.0199, 0.079]], "relaxed_in": "r²SCAN+U (U = 2.5 eV on Fe)", "starting_structure": "a calculated one from the Materials Project"}, "values": {"magnetic_order": "ferrimagnetic", "kind_of_order_is_decided_in_this_method": true, "net_moment_μB_per_formula_unit": 26.0, "magnetisation_T": 1.33, "site_moments_μB": {"Zn": 0.03, "Fe1": -3.25, "Fe2": 4.01, "Fe3": 4.02, "O1": 0.3, "O2": 0.3, "O3": 0.27}, "list_of_orders": [{"order": "the ground state's order (spins opposed in none of the Fe3–Fe3 pairs at 2.97 Å, none of the Fe2–Fe2 pairs at 2.99 Å, none of the Fe2–Fe3 pairs at 3.00 Å, all of the Fe1–Fe3 pairs at 3.52 Å and none of the Fe2–Fe2 pairs at 6.73 Å)", "energy_meV_per_magnetic_atom": -44}, {"order": "spins opposed in none of the Fe3–Fe3 pairs at 2.97 Å, none of the Fe2–Fe2 pairs at 2.99 Å, half of the Fe2–Fe3 pairs at 3.00 Å, all of the Fe1–Fe3 pairs at 3.52 Å and all of the Fe2–Fe2 pairs at 6.73 Å", "energy_meV_per_magnetic_atom": -40}, {"order": "spins opposed in none of the Fe3–Fe3 pairs at 2.97 Å, none of the Fe2–Fe2 pairs at 2.99 Å, half of the Fe2–Fe3 pairs at 3.00 Å, all of the Fe1–Fe3 pairs at 3.52 Å and none of the Fe2–Fe2 pairs at 6.73 Å", "energy_meV_per_magnetic_atom": -40}, {"order": "spins opposed in all of the Fe3–Fe3 pairs at 2.97 Å, none of the Fe2–Fe2 pairs at 2.99 Å, half of the Fe2–Fe3 pairs at 3.00 Å, half of the Fe1–Fe3 pairs at 3.52 Å and none of the Fe2–Fe2 pairs at 6.73 Å", "energy_meV_per_magnetic_atom": -31}, {"order": "parallel spins", "energy_meV_per_magnetic_atom": 0}]}, "ground_state": {"method": "r²SCAN+U", "program": "dft", "energy_above_hull_meV_per_atom": 6}, "notes_on_the_results": {"notes": ["By their coarse meshes of k-points, the list's energies can be several meV off.", "Spins are parallel out to 3.01 Å, and opposed in all of the Fe1–Fe3 pairs at 3.51 Å and in all of the Fe1–Fe2 pairs at 3.53 Å.", "This is the lowest state found from 66 collinear starts. The list's distances and energies, per Fe, are from rougher runs with fewer k-points, on the structure relaxed from parallel spins. With the two compared states relaxed and with the full k-points, this state lies 45 meV per Fe below parallel spins. The list leaves out further states, from −38 up.", "The electrons with a U may settle in several states, and this is the lowest that a search found in this cell."]}}